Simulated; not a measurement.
{"formula": "RbK2OI", "space_group": "P4/mmm", "property": "relaxed structure and formation energy", "method": {"name": "r²SCAN+rVV10", "program": "dft"}, "notes": ["A learned potential took the relaxation's first steps, and DFT finished it. No distortion of lower symmetry was looked for, except any that an order of spins or orbitals brings, so the crystal may be unstable against one.", "The values with spin–orbit coupling rest on a further run, with no atom moved. All the others leave it out.", "The hull is built from a list of measured and predicted phases of these elements, in the same method. Most of those were relaxed by a learned potential and then loosely by DFT, which in a few left the potential's cell as it was.", "The formation energy is relative to bcc Rb, bcc K, O₂ molecules and solid I₂.", "Our list of phases has no other structure of this formula, so none was compared.", "The gap in r²SCAN+rVV10 is typically 20 to 30% too narrow, by our tests."], "values": {"formation_energy_eV_per_atom": -1.418, "energy_above_hull_meV_per_atom": 16, "cohesive_energy_eV_per_atom": 2.81, "band_gap_eV": 1.22, "gap_is_direct": true, "least_direct_gap_eV": 1.22, "density_g_per_cm3": 3.33, "volume_Å3_per_atom": 30.62, "magnetic_order": "none", "formation_energy_with_spin_orbit_eV_per_atom": -1.412, "band_gap_with_spin_orbit_eV": 1.22, "least_direct_gap_with_spin_orbit_eV": 1.22, "dimensions_of_bonding": 3, "is_polar": false, "nearest_neighbours_Å": {"K–O": 2.63, "Rb–O": 2.76, "Rb–I": 3.73}, "neighbours": {"Rb": "2 O at 2.76 Å (180° apart) and 4 I at 3.73 Å [RbO₂I₄ octahedron]", "K": "2 O at 2.63 Å (180° apart), 4 K at 3.73 Å, 4 Rb at 3.81 Å and 4 I at 3.81 Å [KO₂I₄ octahedron]", "O": "4 K at 2.63 Å and 2 Rb at 2.76 Å", "I": "4 Rb at 3.73 Å and 8 K at 3.81 Å"}, "lowest_mixture_of_other_formulas": [{"formula": "Rb2K2OI2", "space_group": "I4/mmm", "share_of_atoms": 0.7, "formation_energy_eV_per_atom": -1.528, "structure_is_from": "OQMD"}, {"formula": "K2O", "space_group": "Fm-3m", "share_of_atoms": 0.3, "formation_energy_eV_per_atom": -1.214, "structure_is_from": "the Materials Project"}], "energy_above_that_mixture_meV_per_atom": 16}, "structure": {"cell": {"a": 5.269, "c": 5.514}, "sites": [["Rb", "1a", 0, 0, 0], ["K", "2e", 0, 0.5, 0.5], ["O", "1b", 0, 0, 0.5], ["I", "1c", 0.5, 0.5, 0]], "relaxed_in": "r²SCAN+rVV10", "before_relaxation": {"source": "a calculated one, made by putting other elements into a structure from the Materials Project or the Crystallography Open Database and relaxing it with the learned potential PET-OMat", "space_group": "P4/mmm", "cell": {"a": 5.416, "c": 5.671}, "sites": [["Rb", "1a", 0, 0, 0], ["K", "2e", 0, 0.5, 0.5], ["O", "1b", 0, 0, 0.5], ["I", "1c", 0.5, 0.5, 0]]}}, "notes_on_the_results": {"notes": ["No moments survive from a start with parallel spins.", "The band gap is direct, at Γ."], "on_the_method": {"known_error": "On compounds with a large volume per atom in our tests, it missed measured formation enthalpies by 0.06 eV per atom and volumes by 1.7% on average. Its competing phases and elements may have used any of our builds. Put on one zero, their energies agreed within 0.13 meV per atom in nine of ten, but about one magnetic run in fifty ended in another state."}}, "run_times": {"relaxation_and_ground_state": ["r²SCAN+rVV10 single point, 3 runs (5 atoms): from 7 s (36 k-points) to 11 s (250 k-points) on 4 vCPUs (Intel Xeon), summing to 29 s.", "r²SCAN+rVV10 relaxation (5 atoms, 54 k-points, 5 steps): 11 s on 4 vCPUs (Intel Xeon).", "r²SCAN+rVV10 single point with band energies, 2 runs (5 atoms, 54 k-points): 7 s (bands at 3 k-points) and 15 s (bands at 58 k-points) on 4 vCPUs (Intel Xeon).", "r²SCAN+rVV10+SOC single point with band energies (5 atoms, 36 k-points, bands at 10 k-points): 12 s on 4 vCPUs (Intel Xeon).", "Together these used 4.9 vCPU-minutes."]}}